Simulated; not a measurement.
{"formula": "Sc2RuCu2", "space_group": "I4/mmm", "property": "electric field gradients and quadrupole couplings", "method": {"name": "r²SCAN", "program": "dft", "known_error": "In our tests on 74 crystals, 83 quadrupole couplings of various elements lay typically 10% from the measured ones, and within 25% four times in five, though small ones can be far off."}, "notes": ["The gradients are for atoms at rest. Vzz is the tensor's principal value of largest size. A coupling is the size of eQVzz/h, for the isotope's tabulated quadrupole moment Q (Stone, IAEA, INDC(NDS)-0833, 2021)."], "caution": "Some of these results are doubtful; see the notes after them.", "values": {"sites": {"Sc": {"Vzz_1e21_V_per_m2": 0.53, "asymmetry": 0.0, "isotope": "45Sc", "quadrupole_coupling_size_MHz": 2.8, "highest_NQR_line_MHz": 0.601}, "Ru": {"Vzz_1e21_V_per_m2": 3.58, "asymmetry": 0.0, "isotope": "101Ru", "quadrupole_coupling_size_MHz": 39.8, "highest_NQR_line_MHz": 11.9}, "Cu": {"Vzz_1e21_V_per_m2": 0.41, "asymmetry": 0.0, "Vzz_axis": "along c (towards a neighbouring Sc)", "isotope": "63Cu", "quadrupole_coupling_size_MHz": 2.17, "highest_NQR_line_MHz": 1.09}}}, "structure": {"cell": {"a": 3.228, "c": 14.888}, "sites": [["Sc", "4e", 0, 0, 0.3968], ["Ru", "2a", 0, 0, 0], ["Cu", "4e", 0, 0, 0.2111]], "relaxed_in": "r²SCAN", "starting_structure": "a guess, made by putting other elements into another crystal's structure, and relaxing or resizing it with learned potentials"}, "ground_state": {"method": "r²SCAN", "program": "dft", "energy_above_hull_meV_per_atom": 0, "magnetic_order": "none"}, "notes_on_the_results": {"notes": ["By Löwdin's projections, Cu's d orbitals hold 9.75 electrons, and dxy + dx²−y² − (dxz + dyz)/2 − dz² is +0.01, with z along the axis of Vzz. These counts move charge from anions to cations, so they compare only between sites with like neighbours, and to about 0.03 electron. A positive imbalance makes Vzz more positive, but uneven p orbitals, which aren't counted, often outweigh it.", "At Sc and Ru, a coarser mesh of k-points may change the gradient by up to a quarter, or by 0.04 × 10²¹ V/m² where it is small."]}, "run_times": {"this_property": ["r²SCAN single point with electric field gradients, 2 runs (5 atoms): 17 s (2,352 k-points) and 40 s (5,400 k-points) on 4 vCPUs (AMD EPYC).", "r²SCAN single point (5 atoms, 1,125 k-points): 11 s on 4 vCPUs (AMD EPYC).", "Together these used 4.5 vCPU-minutes."]}}